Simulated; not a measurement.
{"formula": "La2Rh4PdAs3", "space_group": "P-4m2", "property": "plasma frequency and Fermi velocity", "method": {"name": "r²SCAN", "program": "The DFT code and BoltzTraP2 26.3.1", "known_error": "In our tests on 28 metals, its plasma frequencies missed the measured ones by 13% in the median and were mostly too high, most of all in the magnets Fe and FeSn, at 1.7 and 2.6 times the measured."}, "notes": ["BoltzTraP2 interpolated the bands from 126 irreducible k-points. The sums over the Fermi surface are at 300 K, without spin–orbit coupling. The plasma frequency is Drude's, unscreened. All electrons are taken to have one mean free path λ, which isn't calculated. Correlations that make electrons heavier are left out."], "structure": {"cell": {"a": 4.193, "c": 10.564}, "sites": [["La", "2g", 0, 0.5, 0.2631], ["Rh", "1a", 0, 0, 0], ["Rh", "1b", 0.5, 0.5, 0], ["Rh", "2g", 0, 0.5, 0.6467], ["Pd", "1c", 0.5, 0.5, 0.5], ["As", "1d", 0, 0, 0.5], ["As", "2g", 0, 0.5, 0.8706]], "relaxed_in": "r²SCAN", "starting_structure": "a calculated one from the Alexandria database"}, "values": {"plasma_frequency_eV": 2.8, "rms_fermi_velocity_1e5_m_per_s": 3.53, "resistivity_times_mean_free_path_1e-16_ohm_m2": 23.7, "lowest_plasma_frequency_eV": 2.13, "highest_plasma_frequency_eV": 3.09, "resistivity_times_mean_free_path_along_best_axis_1e-16_ohm_m2": 20.1, "resistivity_times_mean_free_path_along_worst_axis_1e-16_ohm_m2": 36.5}, "ground_state": {"method": "r²SCAN", "program": "dft", "energy_above_hull_meV_per_atom": 62, "magnetic_order": "none"}, "notes_on_the_results": {"notes": ["The plasma frequency is 3.09 eV in the ab plane and 2.13 along c, with a root mean square of 2.80. On their own k-mesh, these sums have 0.45 states per eV and atom at the Fermi level.", "The resistivity times λ is 20.1 × 10⁻¹⁶ Ω m² in the ab plane and 36.5 along c, with a harmonic mean of 23.7."]}, "run_times": {"this_property": ["r²SCAN single point with band energies (10 atoms, 256 k-points, bands at 50 k-points): 28 s on 4 vCPUs (AMD EPYC).", "r²SCAN single point with band energies, 2 runs (10 atoms, 256 k-points): 17 s (bands at 126 k-points) and 39 s (bands at 320 k-points) on 16 vCPUs (AMD EPYC).", "BoltzTraP2, band interpolation and Boltzmann transport, 2 runs (10 atoms, 7 bands): 3 s (50 irreducible k-points) and 3 s (126 irreducible k-points) on 4 vCPUs (AMD EPYC).", "Together these used 17 vCPU-minutes."]}}